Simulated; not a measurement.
{"formula": "La2SnO2", "space_group": "I4/mmm", "property": "Raman spectrum", "method": {"name": "harmonic modes at Γ, from force constants by perturbation theory in r²SCAN", "program": "The DFT code, with our own scripts for the modes and their symmetries", "known_error": "In our tests on 8 metals, half of 23 measured Raman lines were met within 2.1%, but three were 13 to 15% off."}, "notes": ["Only a few kinds of bond are examined in naming a mode's motion, so it may also stretch others.", "The lines' areas aren't calculated.", "The k-points can move a metal's low modes far: in our tests a denser mesh raised one by half in one metal, and made a large imaginary one real in another.", "Wavevectors q are in the reciprocal axes of the conventional cell.", "The values leave out spin–orbit coupling."], "caution": "Some of these results are doubtful; see the notes after them.", "structure": {"cell": {"a": 4.011, "c": 14.88}, "sites": [["La", "4e", 0, 0, 0.3334], ["Sn", "2a", 0, 0, 0], ["O", "4d", 0, 0.5, 0.25]], "relaxed_in": "r²SCAN", "starting_structure": "a calculated one from the Alexandria database"}, "values": {"lines_allowed_by_symmetry": 4, "strongest_line_cm-1": null, "strongest_line_percent_of_area": null, "strongest_line_efficiency_1e-9_per_cm_per_sr": null, "total_efficiency_1e-9_per_cm_per_sr": null, "lines": [{"frequency_cm-1": 121, "symmetry": "Eg", "kinetic_energy_and_motion": "La 100%"}, {"frequency_cm-1": 200, "symmetry": "A1g", "kinetic_energy_and_motion": "La 100%"}, {"frequency_cm-1": 292, "symmetry": "B1g", "kinetic_energy_and_motion": "O 100%; stretches La–O"}, {"frequency_cm-1": 450, "symmetry": "Eg", "kinetic_energy_and_motion": "O 100%; stretches La–O"}], "optical_modes_by_where_symmetry_allows_them": {"Raman": "A1g + B1g + 2Eg", "infrared": "2A2u + 2Eu"}}, "ground_state": {"method": "r²SCAN", "program": "dft", "energy_above_hull_meV_per_atom": 0, "magnetic_order": "none"}, "notes_on_the_results": {"notes": ["In r²SCAN the crystal has no gap, so any laser would be in resonance.", "Its harmonic spectrum, by frozen waves, has a mode of 78i cm⁻¹ at q = (1/2, 1/2, 0), so the crystal may distort at 0 K, and all of this is for the undistorted structure."]}, "run_times": {"this_property": ["r²SCAN DFPT Γ-point phonons with their ground state (5 atoms, 800 k-points): 28 min on 4 vCPUs (Intel Xeon 6975P-C)."]}}